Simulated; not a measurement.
{"series": "one dangling bond's passivants (at H102, a dangling bond on Si, backed by one Ge, one O and one Si) in a stack of HfO₂/SiO₂ on Si₀.₇₅Ge₀.₂₅(001), by the passivant", "what_changes": "the passivant", "about": "These values are gathered from the members' own records, and the series may have further members that aren't given here. A pair of members is compared in the methods that have both. The methods disagree on it if two put it in opposite orders, each by more than any stated margin, and it's otherwise too close to tell if one is within that margin. Signs are counted likewise. A percentage is null where the mean size is within the margin. Agreement between methods doesn't show that they're right.", "quantities": [{"quantity": "the energy that passivation takes up, in eV, with atoms exchanged with their elements and the Fermi level at mid-gap in Si₀.₇₅Ge₀.₂₅", "methods_and_checks": ["Plane-wave PAW DFT, with waves that fade out about a cutoff of 510 eV and end at 561, the one k-point (¼, ¼, ¼) and 0.01 eV of Gaussian smearing. The meta-GGA r²SCAN and the screened hybrid HSE06 each relaxed all the atoms, at a fixed lattice. The learned potential PET-MAD proposed the forms. Each defect is in its lowest held charge, and a group such as OH is whole unless a note says otherwise. A layer's band edges are calculated apart, in the same functional on a k-mesh, and lined up by the potential at its inner atoms. They are the bulk material's, and lack a thin layer's confinement, though a monolayer's are those of the lone sheet. A crystal's have r²SCAN's shift from spin–orbit coupling, which nothing else has, and a glass's lie in the tails of its bands. Against 10 measured activation energies of H₂'s reaction with dangling bonds and of the H's loss, with zero-point terms, HSE06 was 0.35 eV off on average (16% of their size). That missed our marks, but beat predicting no change between like cases. The others' mean misses were: HISS 0.36 eV (17%), r²SCAN 0.39 eV (18%). At the Si and Ge of a channel, its barriers counted from H₂ in the gas were on average 0.33 eV too low (21%), and its energies to free an H atom 0.48 eV too high (18%). Some of the measured barriers count from H₂ dissolved in the oxide, which could move that first error by 0.1 eV (6%) either way. Those are all in Si, SiGe, SiC or SiO₂, and no other material's, passivant's or step's energy was checked. r²SCAN's anharmonic X–H stretches were on average 2.6% from 12 measured ones, some of them on free surfaces. That failed our check, as it did no better between like cases than predicting no change. Against 10 measured levels of dangling bonds at Si and SiC under SiO₂, HSE06 was 0.58 eV off on average (28% of the gap). That failed our check, as it did no better between like cases than predicting no change. On Si its +1/0 levels were on average 0.31 eV too low (28%), and its 0/−1 levels 0.13 eV too high (12%). On SiC those of a C adatom over a second-layer C, which may not be the measured centre, were 2.01 eV too high (62%). Against 46 measured levels of main-group defects in bulk crystals, placed in the middle of such stacks' channels, HSE06 gave a value for 43, and was 0.13 eV off on average (7% of the gap). That missed our marks, but beat predicting no change between like cases. Against 24 measured levels of transition metals placed likewise, HSE06 was 0.18 eV off on average (13% of the gap). That passed our check. Against 9 measured levels in insulators, which are less surely assigned, HSE06 gave a value for 7, and was 0.54 eV off on average (8% of the insulator's calculated gap), mostly too low. That missed our marks, but beat predicting no change between like cases. Against 36 measured valence offsets at insulators, HSE06 was 0.73 eV off on average (36% of their size), mostly too low. That missed our marks, but beat predicting no change between like cases. HSE06's isotropic hyperfine couplings were a median of 22% from 9 measured ones. That missed our marks, but beat predicting no change between like cases. For HfO₂/SiO₂ on Si₀.₇₅Ge₀.₂₅(001), the HSE06 barrier for holes from amorphous HfO₂ into amorphous SiO₂, as a mean over its interfaces, is 0.54 eV (53%) under the median of 2 laboratories' measurements. "], "members": [{"member": "Al in place of the Si", "HSE06": -1.02, "HISS": -1.08, "r²SCAN": -0.99}, {"member": "As in place of the Si", "HSE06": -0.03, "HISS": -0.03, "r²SCAN": 0.03}, {"member": "B in place of the Si", "HSE06": -0.41, "HISS": -0.33, "r²SCAN": -0.32}, {"member": "Br", "note": "The stack was built round an H atom at this site, so a larger passivant may have less room than one that was there as the insulator grew.", "HSE06": -1.79, "HISS": -1.95, "r²SCAN": -1.98}, {"member": "CH₃", "note": "The stack was built round an H atom at this site, so a larger passivant may have less room than one that was there as the insulator grew.", "HSE06": -1.58, "HISS": -1.77, "r²SCAN": -1.62}, {"member": "Cl", "note": "The stack was built round an H atom at this site, so a larger passivant may have less room than one that was there as the insulator grew.", "HSE06": -2.46, "HISS": -2.63, "r²SCAN": -2.65}, {"member": "F", "note": "The stack was built round an H atom at this site, so a larger passivant may have less room than one that was there as the insulator grew.", "HSE06": -5.18, "HISS": -5.44, "r²SCAN": -5.28}, {"member": "H", "HISS": -1.33, "r²SCAN": -1.21}, {"member": "NH₂", "note": "The stack was built round an H atom at this site, so a larger passivant may have less room than one that was there as the insulator grew.", "HSE06": -2.38, "HISS": -2.62, "r²SCAN": -2.46}, {"member": "O", "note": "At mid-gap HSE06 has the charge 0 when bare, and −1 with the passivant. The stack was built round an H atom at this site, so a larger passivant may have less room than one that was there as the insulator grew. In HSE06 the passivant isn't only a cap, as it also bonds to other atoms: in charge +1, Ge81; in charge −1, Si217. Such a charge's energies aren't those of one bond. With the passivant: In HSE06's charge +1 every held start rebonded, so that the defect left the site at which it was made, or spread into the glass. A level to a charge that stayed includes that rearrangement, which needn't be undone when the carrier returns.", "HSE06": -3.4, "HISS": -3.47, "r²SCAN": -3.65}, {"member": "OH", "note": "The stack was built round an H atom at this site, so a larger passivant may have less room than one that was there as the insulator grew.", "HSE06": -4.42, "HISS": -4.7, "r²SCAN": -4.49}, {"member": "P in place of the Si", "HSE06": -0.3, "HISS": -0.28, "r²SCAN": -0.2}, {"member": "S", "note": "At mid-gap HSE06 has the charge 0 when bare, and −1 with the passivant. The stack was built round an H atom at this site, so a larger passivant may have less room than one that was there as the insulator grew. In HSE06 the passivant isn't only a cap, as it also bonds to other atoms: in charge +1, Ge81. Such a charge's energies aren't those of one bond. With the passivant: In HSE06's charge +1 every held start rebonded, so that the defect left the site at which it was made, or spread into the glass. A level to a charge that stayed includes that rearrangement, which needn't be undone when the carrier returns.", "HSE06": -0.8, "HISS": -0.86, "r²SCAN": -1.02}, {"member": "SH", "note": "The stack was built round an H atom at this site, so a larger passivant may have less room than one that was there as the insulator grew.", "HSE06": -1.38, "HISS": -1.56, "r²SCAN": -1.44}, {"member": "Sb in place of the Si", "HSE06": 0.23, "HISS": 0.23, "r²SCAN": 0.2}]}, {"quantity": "the level 0/−1 with the passivant, in eV over the valence edge of Si₀.₇₅Ge₀.₂₅", "methods_and_checks": ["Plane-wave PAW DFT, with waves that fade out about a cutoff of 510 eV and end at 561, the one k-point (¼, ¼, ¼) and 0.01 eV of Gaussian smearing. The meta-GGA r²SCAN and the screened hybrid HSE06 each relaxed all the atoms, at a fixed lattice. The learned potential PET-MAD proposed the forms. Each defect is in its lowest held charge, and a group such as OH is whole unless a note says otherwise. A layer's band edges are calculated apart, in the same functional on a k-mesh, and lined up by the potential at its inner atoms. They are the bulk material's, and lack a thin layer's confinement, though a monolayer's are those of the lone sheet. A crystal's have r²SCAN's shift from spin–orbit coupling, which nothing else has, and a glass's lie in the tails of its bands. Against 10 measured activation energies of H₂'s reaction with dangling bonds and of the H's loss, with zero-point terms, HSE06 was 0.35 eV off on average (16% of their size). That missed our marks, but beat predicting no change between like cases. The others' mean misses were: HISS 0.36 eV (17%), r²SCAN 0.39 eV (18%). At the Si and Ge of a channel, its barriers counted from H₂ in the gas were on average 0.33 eV too low (21%), and its energies to free an H atom 0.48 eV too high (18%). Some of the measured barriers count from H₂ dissolved in the oxide, which could move that first error by 0.1 eV (6%) either way. Those are all in Si, SiGe, SiC or SiO₂, and no other material's, passivant's or step's energy was checked. r²SCAN's anharmonic X–H stretches were on average 2.6% from 12 measured ones, some of them on free surfaces. That failed our check, as it did no better between like cases than predicting no change. Against 10 measured levels of dangling bonds at Si and SiC under SiO₂, HSE06 was 0.58 eV off on average (28% of the gap). That failed our check, as it did no better between like cases than predicting no change. On Si its +1/0 levels were on average 0.31 eV too low (28%), and its 0/−1 levels 0.13 eV too high (12%). On SiC those of a C adatom over a second-layer C, which may not be the measured centre, were 2.01 eV too high (62%). Against 46 measured levels of main-group defects in bulk crystals, placed in the middle of such stacks' channels, HSE06 gave a value for 43, and was 0.13 eV off on average (7% of the gap). That missed our marks, but beat predicting no change between like cases. Against 24 measured levels of transition metals placed likewise, HSE06 was 0.18 eV off on average (13% of the gap). That passed our check. Against 9 measured levels in insulators, which are less surely assigned, HSE06 gave a value for 7, and was 0.54 eV off on average (8% of the insulator's calculated gap), mostly too low. That missed our marks, but beat predicting no change between like cases. Against 36 measured valence offsets at insulators, HSE06 was 0.73 eV off on average (36% of their size), mostly too low. That missed our marks, but beat predicting no change between like cases. HSE06's isotropic hyperfine couplings were a median of 22% from 9 measured ones. That missed our marks, but beat predicting no change between like cases. For HfO₂/SiO₂ on Si₀.₇₅Ge₀.₂₅(001), the HSE06 barrier for holes from amorphous HfO₂ into amorphous SiO₂, as a mean over its interfaces, is 0.54 eV (53%) under the median of 2 laboratories' measurements. "], "members": [{"member": "As in place of the Si", "note": "In HSE06 these two charges are never the lowest together.", "HSE06": 1.28, "HISS": 1.67, "TASK": 0.68, "r²SCAN": 0.87}, {"member": "O", "note": "In HSE06 these two charges are never the lowest together. The stack was built round an H atom at this site, so a larger passivant may have less room than one that was there as the insulator grew. In HSE06 the passivant isn't only a cap, as it also bonds to other atoms: in charge +1, Ge81; in charge −1, Si217. Such a charge's energies aren't those of one bond. With the passivant: In HSE06's charge +1 every held start rebonded, so that the defect left the site at which it was made, or spread into the glass. A level to a charge that stayed includes that rearrangement, which needn't be undone when the carrier returns.", "HSE06": -0.36, "HISS": -0.29, "TASK": -0.32, "r²SCAN": -0.37}, {"member": "S", "note": "In HSE06 these two charges are never the lowest together. The stack was built round an H atom at this site, so a larger passivant may have less room than one that was there as the insulator grew. In HSE06 the passivant isn't only a cap, as it also bonds to other atoms: in charge +1, Ge81. Such a charge's energies aren't those of one bond. With the passivant: In HSE06's charge +1 every held start rebonded, so that the defect left the site at which it was made, or spread into the glass. A level to a charge that stayed includes that rearrangement, which needn't be undone when the carrier returns.", "HSE06": 0.25, "HISS": 0.39, "TASK": 0.04, "r²SCAN": 0.1}, {"member": "Sb in place of the Si", "note": "In HSE06 these two charges are never the lowest together.", "HSE06": 1.33, "HISS": 1.76, "r²SCAN": 1.0}]}, {"quantity": "the level 0/−2 with the passivant, in eV over the valence edge of Si₀.₇₅Ge₀.₂₅", "methods_and_checks": ["Plane-wave PAW DFT, with waves that fade out about a cutoff of 510 eV and end at 561, the one k-point (¼, ¼, ¼) and 0.01 eV of Gaussian smearing. The meta-GGA r²SCAN and the screened hybrid HSE06 each relaxed all the atoms, at a fixed lattice. The learned potential PET-MAD proposed the forms. Each defect is in its lowest held charge, and a group such as OH is whole unless a note says otherwise. A layer's band edges are calculated apart, in the same functional on a k-mesh, and lined up by the potential at its inner atoms. They are the bulk material's, and lack a thin layer's confinement, though a monolayer's are those of the lone sheet. A crystal's have r²SCAN's shift from spin–orbit coupling, which nothing else has, and a glass's lie in the tails of its bands. Against 10 measured activation energies of H₂'s reaction with dangling bonds and of the H's loss, with zero-point terms, HSE06 was 0.35 eV off on average (16% of their size). That missed our marks, but beat predicting no change between like cases. The others' mean misses were: HISS 0.36 eV (17%), r²SCAN 0.39 eV (18%). At the Si and Ge of a channel, its barriers counted from H₂ in the gas were on average 0.33 eV too low (21%), and its energies to free an H atom 0.48 eV too high (18%). Some of the measured barriers count from H₂ dissolved in the oxide, which could move that first error by 0.1 eV (6%) either way. Those are all in Si, SiGe, SiC or SiO₂, and no other material's, passivant's or step's energy was checked. r²SCAN's anharmonic X–H stretches were on average 2.6% from 12 measured ones, some of them on free surfaces. That failed our check, as it did no better between like cases than predicting no change. Against 10 measured levels of dangling bonds at Si and SiC under SiO₂, HSE06 was 0.58 eV off on average (28% of the gap). That failed our check, as it did no better between like cases than predicting no change. On Si its +1/0 levels were on average 0.31 eV too low (28%), and its 0/−1 levels 0.13 eV too high (12%). On SiC those of a C adatom over a second-layer C, which may not be the measured centre, were 2.01 eV too high (62%). Against 46 measured levels of main-group defects in bulk crystals, placed in the middle of such stacks' channels, HSE06 gave a value for 43, and was 0.13 eV off on average (7% of the gap). That missed our marks, but beat predicting no change between like cases. Against 24 measured levels of transition metals placed likewise, HSE06 was 0.18 eV off on average (13% of the gap). That passed our check. Against 9 measured levels in insulators, which are less surely assigned, HSE06 gave a value for 7, and was 0.54 eV off on average (8% of the insulator's calculated gap), mostly too low. That missed our marks, but beat predicting no change between like cases. Against 36 measured valence offsets at insulators, HSE06 was 0.73 eV off on average (36% of their size), mostly too low. That missed our marks, but beat predicting no change between like cases. HSE06's isotropic hyperfine couplings were a median of 22% from 9 measured ones. That missed our marks, but beat predicting no change between like cases. For HfO₂/SiO₂ on Si₀.₇₅Ge₀.₂₅(001), the HSE06 barrier for holes from amorphous HfO₂ into amorphous SiO₂, as a mean over its interfaces, is 0.54 eV (53%) under the median of 2 laboratories' measurements. "], "members": [{"member": "As in place of the Si"}, {"member": "Sb in place of the Si", "TASK": 1.0}]}, {"quantity": "the level −1/−2 with the passivant, in eV over the valence edge of Si₀.₇₅Ge₀.₂₅", "methods_and_checks": ["Plane-wave PAW DFT, with waves that fade out about a cutoff of 510 eV and end at 561, the one k-point (¼, ¼, ¼) and 0.01 eV of Gaussian smearing. The meta-GGA r²SCAN and the screened hybrid HSE06 each relaxed all the atoms, at a fixed lattice. The learned potential PET-MAD proposed the forms. Each defect is in its lowest held charge, and a group such as OH is whole unless a note says otherwise. A layer's band edges are calculated apart, in the same functional on a k-mesh, and lined up by the potential at its inner atoms. They are the bulk material's, and lack a thin layer's confinement, though a monolayer's are those of the lone sheet. A crystal's have r²SCAN's shift from spin–orbit coupling, which nothing else has, and a glass's lie in the tails of its bands. Against 10 measured activation energies of H₂'s reaction with dangling bonds and of the H's loss, with zero-point terms, HSE06 was 0.35 eV off on average (16% of their size). That missed our marks, but beat predicting no change between like cases. The others' mean misses were: HISS 0.36 eV (17%), r²SCAN 0.39 eV (18%). At the Si and Ge of a channel, its barriers counted from H₂ in the gas were on average 0.33 eV too low (21%), and its energies to free an H atom 0.48 eV too high (18%). Some of the measured barriers count from H₂ dissolved in the oxide, which could move that first error by 0.1 eV (6%) either way. Those are all in Si, SiGe, SiC or SiO₂, and no other material's, passivant's or step's energy was checked. r²SCAN's anharmonic X–H stretches were on average 2.6% from 12 measured ones, some of them on free surfaces. That failed our check, as it did no better between like cases than predicting no change. Against 10 measured levels of dangling bonds at Si and SiC under SiO₂, HSE06 was 0.58 eV off on average (28% of the gap). That failed our check, as it did no better between like cases than predicting no change. On Si its +1/0 levels were on average 0.31 eV too low (28%), and its 0/−1 levels 0.13 eV too high (12%). On SiC those of a C adatom over a second-layer C, which may not be the measured centre, were 2.01 eV too high (62%). Against 46 measured levels of main-group defects in bulk crystals, placed in the middle of such stacks' channels, HSE06 gave a value for 43, and was 0.13 eV off on average (7% of the gap). That missed our marks, but beat predicting no change between like cases. Against 24 measured levels of transition metals placed likewise, HSE06 was 0.18 eV off on average (13% of the gap). That passed our check. Against 9 measured levels in insulators, which are less surely assigned, HSE06 gave a value for 7, and was 0.54 eV off on average (8% of the insulator's calculated gap), mostly too low. That missed our marks, but beat predicting no change between like cases. Against 36 measured valence offsets at insulators, HSE06 was 0.73 eV off on average (36% of their size), mostly too low. That missed our marks, but beat predicting no change between like cases. HSE06's isotropic hyperfine couplings were a median of 22% from 9 measured ones. That missed our marks, but beat predicting no change between like cases. For HfO₂/SiO₂ on Si₀.₇₅Ge₀.₂₅(001), the HSE06 barrier for holes from amorphous HfO₂ into amorphous SiO₂, as a mean over its interfaces, is 0.54 eV (53%) under the median of 2 laboratories' measurements. "], "members": [{"member": "As in place of the Si", "note": "In HSE06 these two charges are never the lowest together."}, {"member": "Sb in place of the Si", "note": "In HSE06 these two charges are never the lowest together."}]}, {"quantity": "the binding energy against the free atoms or radicals, in eV, with the Fermi level at mid-gap in Si₀.₇₅Ge₀.₂₅", "methods_and_checks": ["Plane-wave PAW DFT, with waves that fade out about a cutoff of 510 eV and end at 561, the one k-point (¼, ¼, ¼) and 0.01 eV of Gaussian smearing. The meta-GGA r²SCAN and the screened hybrid HSE06 each relaxed all the atoms, at a fixed lattice. The learned potential PET-MAD proposed the forms. Each defect is in its lowest held charge, and a group such as OH is whole unless a note says otherwise. A layer's band edges are calculated apart, in the same functional on a k-mesh, and lined up by the potential at its inner atoms. They are the bulk material's, and lack a thin layer's confinement, though a monolayer's are those of the lone sheet. A crystal's have r²SCAN's shift from spin–orbit coupling, which nothing else has, and a glass's lie in the tails of its bands. Against 10 measured activation energies of H₂'s reaction with dangling bonds and of the H's loss, with zero-point terms, HSE06 was 0.35 eV off on average (16% of their size). That missed our marks, but beat predicting no change between like cases. The others' mean misses were: HISS 0.36 eV (17%), r²SCAN 0.39 eV (18%). At the Si and Ge of a channel, its barriers counted from H₂ in the gas were on average 0.33 eV too low (21%), and its energies to free an H atom 0.48 eV too high (18%). Some of the measured barriers count from H₂ dissolved in the oxide, which could move that first error by 0.1 eV (6%) either way. Those are all in Si, SiGe, SiC or SiO₂, and no other material's, passivant's or step's energy was checked. r²SCAN's anharmonic X–H stretches were on average 2.6% from 12 measured ones, some of them on free surfaces. That failed our check, as it did no better between like cases than predicting no change. Against 10 measured levels of dangling bonds at Si and SiC under SiO₂, HSE06 was 0.58 eV off on average (28% of the gap). That failed our check, as it did no better between like cases than predicting no change. On Si its +1/0 levels were on average 0.31 eV too low (28%), and its 0/−1 levels 0.13 eV too high (12%). On SiC those of a C adatom over a second-layer C, which may not be the measured centre, were 2.01 eV too high (62%). Against 46 measured levels of main-group defects in bulk crystals, placed in the middle of such stacks' channels, HSE06 gave a value for 43, and was 0.13 eV off on average (7% of the gap). That missed our marks, but beat predicting no change between like cases. Against 24 measured levels of transition metals placed likewise, HSE06 was 0.18 eV off on average (13% of the gap). That passed our check. Against 9 measured levels in insulators, which are less surely assigned, HSE06 gave a value for 7, and was 0.54 eV off on average (8% of the insulator's calculated gap), mostly too low. That missed our marks, but beat predicting no change between like cases. Against 36 measured valence offsets at insulators, HSE06 was 0.73 eV off on average (36% of their size), mostly too low. That missed our marks, but beat predicting no change between like cases. HSE06's isotropic hyperfine couplings were a median of 22% from 9 measured ones. That missed our marks, but beat predicting no change between like cases. For HfO₂/SiO₂ on Si₀.₇₅Ge₀.₂₅(001), the HSE06 barrier for holes from amorphous HfO₂ into amorphous SiO₂, as a mean over its interfaces, is 0.54 eV (53%) under the median of 2 laboratories' measurements. "], "members": [{"member": "Br", "note": "The stack was built round an H atom at this site, so a larger passivant may have less room than one that was there as the insulator grew.", "HSE06": 2.93, "HISS": 3.02, "r²SCAN": 3.13}, {"member": "CH₃", "note": "The stack was built round an H atom at this site, so a larger passivant may have less room than one that was there as the insulator grew.", "HSE06": 2.69, "HISS": 2.76, "r²SCAN": 2.72}, {"member": "Cl", "note": "The stack was built round an H atom at this site, so a larger passivant may have less room than one that was there as the insulator grew.", "HSE06": 3.77, "HISS": 3.83, "r²SCAN": 3.94}, {"member": "F", "note": "The stack was built round an H atom at this site, so a larger passivant may have less room than one that was there as the insulator grew.", "HSE06": 5.95, "HISS": 6.09, "r²SCAN": 6.13}, {"member": "H", "HSE06": 3.51, "HISS": 3.59, "r²SCAN": 3.54}, {"member": "NH₂", "note": "The stack was built round an H atom at this site, so a larger passivant may have less room than one that was there as the insulator grew.", "HSE06": 3.86, "HISS": 3.97, "r²SCAN": 3.94}, {"member": "O", "note": "At mid-gap HSE06 has the charge 0 when bare, and −1 with the passivant. The stack was built round an H atom at this site, so a larger passivant may have less room than one that was there as the insulator grew. In HSE06 the passivant isn't only a cap, as it also bonds to other atoms: in charge +1, Ge81; in charge −1, Si217. Such a charge's energies aren't those of one bond. With the passivant: In HSE06's charge +1 every held start rebonded, so that the defect left the site at which it was made, or spread into the glass. A level to a charge that stayed includes that rearrangement, which needn't be undone when the carrier returns.", "HSE06": 6.12, "HISS": 6.0, "r²SCAN": 6.48}, {"member": "OH", "note": "The stack was built round an H atom at this site, so a larger passivant may have less room than one that was there as the insulator grew.", "HSE06": 4.81, "HISS": 4.92, "r²SCAN": 4.94}, {"member": "S", "note": "At mid-gap HSE06 has the charge 0 when bare, and −1 with the passivant. The stack was built round an H atom at this site, so a larger passivant may have less room than one that was there as the insulator grew. In HSE06 the passivant isn't only a cap, as it also bonds to other atoms: in charge +1, Ge81. Such a charge's energies aren't those of one bond. With the passivant: In HSE06's charge +1 every held start rebonded, so that the defect left the site at which it was made, or spread into the glass. A level to a charge that stayed includes that rearrangement, which needn't be undone when the carrier returns.", "HSE06": 3.64, "HISS": 3.55, "r²SCAN": 3.97}, {"member": "SH", "note": "The stack was built round an H atom at this site, so a larger passivant may have less room than one that was there as the insulator grew.", "HSE06": 2.73, "HISS": 2.8, "r²SCAN": 2.88}], "agreement": {"margin": 0.05, "all methods": {"on_each_member's_sign": {"agree": 10, "disagree": 0}, "on_each_pair's_order": {"agree": 39, "disagree": 1, "too_close_to_tell": 5}}, "HISS against HSE06": {"on_each_member's_sign": {"agree": 10, "disagree": 0}, "on_each_pair's_order": {"agree": 42, "disagree": 1, "too_close_to_tell": 2}, "mean_difference": 0.052, "mean_absolute_difference_as_percent_of_the_mean_size": 2.3, "mean_absolute_difference_in_changes_between_members_as_percent_of_their_mean_size": 6.3}, "r²SCAN against HSE06": {"on_each_member's_sign": {"agree": 10, "disagree": 0}, "on_each_pair's_order": {"agree": 41, "disagree": 0, "too_close_to_tell": 4}, "mean_difference": 0.166, "mean_absolute_difference_as_percent_of_the_mean_size": 4.1, "mean_absolute_difference_in_changes_between_members_as_percent_of_their_mean_size": 9.1}}}, {"quantity": "the level +1/0 with the passivant, in eV over the valence edge of Si₀.₇₅Ge₀.₂₅", "methods_and_checks": ["Plane-wave PAW DFT, with waves that fade out about a cutoff of 510 eV and end at 561, the one k-point (¼, ¼, ¼) and 0.01 eV of Gaussian smearing. The meta-GGA r²SCAN and the screened hybrid HSE06 each relaxed all the atoms, at a fixed lattice. The learned potential PET-MAD proposed the forms. Each defect is in its lowest held charge, and a group such as OH is whole unless a note says otherwise. A layer's band edges are calculated apart, in the same functional on a k-mesh, and lined up by the potential at its inner atoms. They are the bulk material's, and lack a thin layer's confinement, though a monolayer's are those of the lone sheet. A crystal's have r²SCAN's shift from spin–orbit coupling, which nothing else has, and a glass's lie in the tails of its bands. Against 10 measured activation energies of H₂'s reaction with dangling bonds and of the H's loss, with zero-point terms, HSE06 was 0.35 eV off on average (16% of their size). That missed our marks, but beat predicting no change between like cases. The others' mean misses were: HISS 0.36 eV (17%), r²SCAN 0.39 eV (18%). At the Si and Ge of a channel, its barriers counted from H₂ in the gas were on average 0.33 eV too low (21%), and its energies to free an H atom 0.48 eV too high (18%). Some of the measured barriers count from H₂ dissolved in the oxide, which could move that first error by 0.1 eV (6%) either way. Those are all in Si, SiGe, SiC or SiO₂, and no other material's, passivant's or step's energy was checked. r²SCAN's anharmonic X–H stretches were on average 2.6% from 12 measured ones, some of them on free surfaces. That failed our check, as it did no better between like cases than predicting no change. Against 10 measured levels of dangling bonds at Si and SiC under SiO₂, HSE06 was 0.58 eV off on average (28% of the gap). That failed our check, as it did no better between like cases than predicting no change. On Si its +1/0 levels were on average 0.31 eV too low (28%), and its 0/−1 levels 0.13 eV too high (12%). On SiC those of a C adatom over a second-layer C, which may not be the measured centre, were 2.01 eV too high (62%). Against 46 measured levels of main-group defects in bulk crystals, placed in the middle of such stacks' channels, HSE06 gave a value for 43, and was 0.13 eV off on average (7% of the gap). That missed our marks, but beat predicting no change between like cases. Against 24 measured levels of transition metals placed likewise, HSE06 was 0.18 eV off on average (13% of the gap). That passed our check. Against 9 measured levels in insulators, which are less surely assigned, HSE06 gave a value for 7, and was 0.54 eV off on average (8% of the insulator's calculated gap), mostly too low. That missed our marks, but beat predicting no change between like cases. Against 36 measured valence offsets at insulators, HSE06 was 0.73 eV off on average (36% of their size), mostly too low. That missed our marks, but beat predicting no change between like cases. HSE06's isotropic hyperfine couplings were a median of 22% from 9 measured ones. That missed our marks, but beat predicting no change between like cases. For HfO₂/SiO₂ on Si₀.₇₅Ge₀.₂₅(001), the HSE06 barrier for holes from amorphous HfO₂ into amorphous SiO₂, as a mean over its interfaces, is 0.54 eV (53%) under the median of 2 laboratories' measurements. "], "members": [{"member": "O", "note": "In HSE06 these two charges are never the lowest together. The stack was built round an H atom at this site, so a larger passivant may have less room than one that was there as the insulator grew. In HSE06 the passivant isn't only a cap, as it also bonds to other atoms: in charge +1, Ge81; in charge −1, Si217. Such a charge's energies aren't those of one bond. With the passivant: In HSE06's charge +1 every held start rebonded, so that the defect left the site at which it was made, or spread into the glass. A level to a charge that stayed includes that rearrangement, which needn't be undone when the carrier returns.", "HSE06": 1.06, "HISS": 1.33, "TASK": 0.47, "r²SCAN": 0.54}, {"member": "S", "note": "In HSE06 these two charges are never the lowest together. The stack was built round an H atom at this site, so a larger passivant may have less room than one that was there as the insulator grew. In HSE06 the passivant isn't only a cap, as it also bonds to other atoms: in charge +1, Ge81. Such a charge's energies aren't those of one bond. With the passivant: In HSE06's charge +1 every held start rebonded, so that the defect left the site at which it was made, or spread into the glass. A level to a charge that stayed includes that rearrangement, which needn't be undone when the carrier returns.", "HSE06": 0.38, "HISS": 0.49, "TASK": 0.12, "r²SCAN": -0.02}], "agreement": {"margin": 0.05, "HISS against HSE06": {"on_each_member's_sign": {"agree": 2, "disagree": 0}, "on_each_pair's_order": {"agree": 1, "disagree": 0}, "mean_difference": 0.19, "mean_absolute_difference_as_percent_of_the_mean_size": 26.4, "mean_absolute_difference_in_changes_between_members_as_percent_of_their_mean_size": 23.5}, "TASK against HSE06": {"on_each_member's_sign": {"agree": 2, "disagree": 0}, "on_each_pair's_order": {"agree": 1, "disagree": 0}, "mean_difference": -0.425, "mean_absolute_difference_as_percent_of_the_mean_size": 59.0, "mean_absolute_difference_in_changes_between_members_as_percent_of_their_mean_size": 48.5}, "r²SCAN against HSE06": {"on_each_member's_sign": {"agree": 1, "disagree": 0, "too_close_to_tell": 1}, "on_each_pair's_order": {"agree": 1, "disagree": 0}, "mean_difference": -0.46, "mean_absolute_difference_as_percent_of_the_mean_size": 63.9, "mean_absolute_difference_in_changes_between_members_as_percent_of_their_mean_size": 17.6}}}, {"quantity": "the level +1/−1 with the passivant, in eV over the valence edge of Si₀.₇₅Ge₀.₂₅", "methods_and_checks": ["Plane-wave PAW DFT, with waves that fade out about a cutoff of 510 eV and end at 561, the one k-point (¼, ¼, ¼) and 0.01 eV of Gaussian smearing. The meta-GGA r²SCAN and the screened hybrid HSE06 each relaxed all the atoms, at a fixed lattice. The learned potential PET-MAD proposed the forms. Each defect is in its lowest held charge, and a group such as OH is whole unless a note says otherwise. A layer's band edges are calculated apart, in the same functional on a k-mesh, and lined up by the potential at its inner atoms. They are the bulk material's, and lack a thin layer's confinement, though a monolayer's are those of the lone sheet. A crystal's have r²SCAN's shift from spin–orbit coupling, which nothing else has, and a glass's lie in the tails of its bands. Against 10 measured activation energies of H₂'s reaction with dangling bonds and of the H's loss, with zero-point terms, HSE06 was 0.35 eV off on average (16% of their size). That missed our marks, but beat predicting no change between like cases. The others' mean misses were: HISS 0.36 eV (17%), r²SCAN 0.39 eV (18%). At the Si and Ge of a channel, its barriers counted from H₂ in the gas were on average 0.33 eV too low (21%), and its energies to free an H atom 0.48 eV too high (18%). Some of the measured barriers count from H₂ dissolved in the oxide, which could move that first error by 0.1 eV (6%) either way. Those are all in Si, SiGe, SiC or SiO₂, and no other material's, passivant's or step's energy was checked. r²SCAN's anharmonic X–H stretches were on average 2.6% from 12 measured ones, some of them on free surfaces. That failed our check, as it did no better between like cases than predicting no change. Against 10 measured levels of dangling bonds at Si and SiC under SiO₂, HSE06 was 0.58 eV off on average (28% of the gap). That failed our check, as it did no better between like cases than predicting no change. On Si its +1/0 levels were on average 0.31 eV too low (28%), and its 0/−1 levels 0.13 eV too high (12%). On SiC those of a C adatom over a second-layer C, which may not be the measured centre, were 2.01 eV too high (62%). Against 46 measured levels of main-group defects in bulk crystals, placed in the middle of such stacks' channels, HSE06 gave a value for 43, and was 0.13 eV off on average (7% of the gap). That missed our marks, but beat predicting no change between like cases. Against 24 measured levels of transition metals placed likewise, HSE06 was 0.18 eV off on average (13% of the gap). That passed our check. Against 9 measured levels in insulators, which are less surely assigned, HSE06 gave a value for 7, and was 0.54 eV off on average (8% of the insulator's calculated gap), mostly too low. That missed our marks, but beat predicting no change between like cases. Against 36 measured valence offsets at insulators, HSE06 was 0.73 eV off on average (36% of their size), mostly too low. That missed our marks, but beat predicting no change between like cases. HSE06's isotropic hyperfine couplings were a median of 22% from 9 measured ones. That missed our marks, but beat predicting no change between like cases. For HfO₂/SiO₂ on Si₀.₇₅Ge₀.₂₅(001), the HSE06 barrier for holes from amorphous HfO₂ into amorphous SiO₂, as a mean over its interfaces, is 0.54 eV (53%) under the median of 2 laboratories' measurements. "], "members": [{"member": "O", "note": "The stack was built round an H atom at this site, so a larger passivant may have less room than one that was there as the insulator grew. In HSE06 the passivant isn't only a cap, as it also bonds to other atoms: in charge +1, Ge81; in charge −1, Si217. Such a charge's energies aren't those of one bond. With the passivant: In HSE06's charge +1 every held start rebonded, so that the defect left the site at which it was made, or spread into the glass. A level to a charge that stayed includes that rearrangement, which needn't be undone when the carrier returns.", "HSE06": 0.35, "HISS": 0.52, "TASK": 0.07, "r²SCAN": 0.09}, {"member": "S", "note": "The stack was built round an H atom at this site, so a larger passivant may have less room than one that was there as the insulator grew. In HSE06 the passivant isn't only a cap, as it also bonds to other atoms: in charge +1, Ge81. Such a charge's energies aren't those of one bond. With the passivant: In HSE06's charge +1 every held start rebonded, so that the defect left the site at which it was made, or spread into the glass. A level to a charge that stayed includes that rearrangement, which needn't be undone when the carrier returns.", "HSE06": 0.32, "HISS": 0.44, "TASK": 0.08, "r²SCAN": 0.04}], "agreement": {"margin": 0.05, "HISS against HSE06": {"on_each_member's_sign": {"agree": 2, "disagree": 0}, "on_each_pair's_order": {"agree": 0, "disagree": 0, "too_close_to_tell": 1}, "mean_difference": 0.145, "mean_absolute_difference_as_percent_of_the_mean_size": 43.3, "mean_absolute_difference_in_changes_between_members_as_percent_of_their_mean_size": null}, "TASK against HSE06": {"on_each_member's_sign": {"agree": 2, "disagree": 0}, "on_each_pair's_order": {"agree": 0, "disagree": 0, "too_close_to_tell": 1}, "mean_difference": -0.26, "mean_absolute_difference_as_percent_of_the_mean_size": 77.6, "mean_absolute_difference_in_changes_between_members_as_percent_of_their_mean_size": null}, "r²SCAN against HSE06": {"on_each_member's_sign": {"agree": 1, "disagree": 0, "too_close_to_tell": 1}, "on_each_pair's_order": {"agree": 0, "disagree": 0, "too_close_to_tell": 1}, "mean_difference": -0.27, "mean_absolute_difference_as_percent_of_the_mean_size": 80.6, "mean_absolute_difference_in_changes_between_members_as_percent_of_their_mean_size": null}}}]}